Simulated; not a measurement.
{"formula": "CaMg8Cu4", "space_group": "I4/mmm", "property": "orbital make-up of the electronic states", "method": {"name": "r²SCAN, with Löwdin's projections of the states", "program": "our DFT code", "known_error": "In our tests on 61 crystals, our DFT code and VASP agreed within 0.05 eV on a centre and 1 point on a share nine times in ten, but another choice of orbitals often changes a share by 10 to 60% of itself, and typically moves a centre by 0.1 eV, or by 0.3 for an early metal's d and 0.7 for a metal's p."}, "notes": ["Our DFT code projects the states on free atoms' orbitals, made orthogonal by Löwdin's method, and our own script averages over energy, so counts and shares are approximate.", "A shell's centre is the mean energy of the middle 80% of its filled states, over all its element's atoms, and its marks are the means around their 10% and 90% points. Its count includes its share of the bonds, so a formally empty shell has one too.", "Energies are from the Fermi level, and states are counted down to −12 eV. A shell may have gaps between its marks, so its centre is a mean and needn't be a level. Weight in a distant band can pull a mark far out, and the centre too.", "Densities of states are of both spins, and are converged to about 5%, except beside narrow peaks and in dips. Those at the Fermi level are averaged over about 0.1 eV, so beside a steep edge they take in its tail.", "The empty d shell of Ca is projected on for the shares, and not for the counts.", "The d shell of Ca is wide enough to take in part of the neighbours' states, so its weight at the Fermi level can be too high."], "caution": "Some of these results are doubtful; see the notes after them.", "structure": {"cell": {"a": 9.516, "c": 5.387}, "sites": [["Ca", "2a", 0, 0, 0], ["Mg", "8i", 0.3416, 0, 0], ["Mg", "8j", 0.2808, 0.5, 0], ["Cu", "8f", 0.25, 0.25, 0.25]], "relaxed_in": "r²SCAN", "starting_structure": "a calculated one from the Alexandria database"}, "values": {"filled_shells": {"Cu 3d": {"electrons_per_atom": 9.8, "centre_eV": -3.07, "lower_mark_eV": -3.6, "upper_mark_eV": -2.4}}, "states_at_the_fermi_level_per_eV_per_atom": 0.41, "mean_states_per_eV_per_atom_in_ranges_from_the_fermi_level": {"−1.5 to 0 eV": 0.39, "−0.3 to 0 eV": 0.41, "0 to 0.3 eV": 0.42, "0 to 1.5 eV": 0.35}, "shares_at_the_fermi_level_percent": {"Ca 3d": 16, "Cu 3d": 5, "the rest": 79}, "states_at_the_fermi_level_per_eV_per_atom_of_its_element": {"Ca 3d": 0.87, "Cu 3d": 0.072}}, "ground_state": {"method": "r²SCAN", "program": "our DFT code", "energy_above_hull_meV_per_atom": 44, "magnetic_order": "none"}, "notes_on_the_results": {"notes": ["Within 1.5 eV of the Fermi level the density of states, per eV and atom and averaged over about 0.1 eV, is highest (0.47) at +0.30 eV. Within 1.5 eV of the Fermi level it is lowest (0.27) at +1.25 eV.", "The rest of the states lies in shells that aren't named, such as most elements' outer s, or in no orbital, as between the atoms. At the Fermi level it is so large that the named shells are a poor description. Most metals' empty p shells aren't projected on, so their neighbours' counts and shares take in part of that weight."]}, "run_times": {"this_property": ["Our DFT code, r²SCAN single point with density of states, 2 runs (13 atoms, 8×8×8 k-mesh, 14×14×14 k-mesh for the density of states): 34 to 36 s each on 16 vCPUs (AMD EPYC).", "Of these, the runs added for the analysis of the shells (methods run: r²SCAN) used 9.6 vCPU-minutes.", "Of these, the runs added for the analysis of the Fermi level (methods run: r²SCAN) used 9.1 vCPU-minutes.", "A calculation may also rest on runs that weren't added for it."]}}